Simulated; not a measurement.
{"formula": "BaMg5Ag2", "space_group": "Immm", "property": "surface energy and work function", "of": {"face": "(1 0 3)", "termination": "Ag, with BaMg5 at 0.71 Å beneath it as cut"}, "method": {"name": "r²SCAN on a slab", "program": "dft", "known_error": "In our r²SCAN tests, work functions were 0.2 eV too low on average and up to 0.7 (37 faces of 16 crystals), and five elements' mean surface energies within 21% of measurement; compounds' are untested."}, "notes": ["The surface stress is rough: in our test on one face of a metal, it went from 0.8 to 1.9 N/m with the mesh and the thickness.", "The cut breaks 11.0 Ba–Mg (3.88 to 4.02 Å), 11.0 Mg–Mg (3.19 to 3.46 Å), 8.2 Mg–Ag (2.70 to 2.90 Å) and 2.7 Ba–Ag (3.53 Å) bonds per nm², for the two new faces together.", "The slab is bare and stoichiometric. A learned potential (PET-OMat) chose its cut and starting positions, from which r²SCAN relaxed it. A reconstruction may have been missed, and no other thickness was tried."], "structure": {"cell": {"a": 4.48, "b": 8.414, "c": 10.876}, "sites": [["Ba", "2a", 0, 0, 0], ["Mg", "2d", 0.5, 0, 0.5], ["Mg", "8l", 0, 0.1846, 0.341], ["Ag", "4j", 0.5, 0, 0.2513]], "relaxed_in": "r²SCAN", "starting_structure": "a calculated one from the Alexandria database", "slab": {"atoms": 32, "thickness_A": 11.3, "surface_cell": {"a": 8.41, "b": 9.61, "gamma": 116.0}}}, "values": {"surface_energy_J_per_m2": 0.61, "work_function_eV": 3.26, "tensile_surface_stress_averaged_over_directions_N_per_m": 0.2, "outer_atoms_move_out_from_slab_middle_A": {"Ag": -0.33}}, "ground_state": {"method": "r²SCAN", "program": "dft", "energy_above_hull_meV_per_atom": 25, "magnetic_order": "none"}, "run_times": {"this_property": ["The learned potential PET-OMat, first guess at the structure, which DFT may not use (8 atoms): 9 s on 4 vCPUs (AMD EPYC).", "The learned potential PET-OMat, screening and relaxations of candidate slabs, 3 runs (at most 112 atoms): from 41 s (1 face) to 3.4 min (13 faces) on 16 vCPUs (AMD EPYC), summing to 4.8 min.", "r²SCAN relaxation in a fixed cell, 4 runs (cell with vacuum, 4 steps): from 29 s (16 atoms, 45 k-points) to 48 s (40 atoms, 20 k-points) on 16 vCPUs (AMD EPYC), summing to 2.4 min.", "r²SCAN single point, 8 runs: from 14 s (8 atoms, 1,127 k-points) to 69 s (16 atoms, 520 k-points) on 16 vCPUs (AMD EPYC), summing to 5.0 min.", "Together these used 3.3 vCPU-hours.", "These runs were for 4 cuts of its faces together."]}}